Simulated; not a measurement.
{"formula": "Mg3Au2Zn7", "space_group": "R-3m", "property": "orbital make-up of the electronic states", "method": {"name": "r²SCAN, with Löwdin's projections of the states", "program": "our DFT code", "known_error": "In our tests on 61 crystals, our DFT code and VASP agreed within 0.05 eV on a centre and 1 point on a share nine times in ten, but another choice of orbitals often changes a share by 10 to 60% of itself, and typically moves a centre by 0.1 eV, or by 0.3 for an early metal's d and 0.7 for a metal's p."}, "notes": ["Our DFT code projects the states on free atoms' orbitals, made orthogonal by Löwdin's method, and our own script averages over energy, so counts and shares are approximate.", "A shell's centre is the mean energy of the middle 80% of its filled states, over all its element's atoms, and its marks are the means around their 10% and 90% points. Its count includes its share of the bonds, so a formally empty shell has one too.", "In our tests against measurement (in arXiv:1505.05245 and arXiv:2007.11150), r²SCAN put the d states of Zn and Cd 1.6 to 3.2 eV too high.", "Energies are from the Fermi level, and states are counted down to −12 eV, or −17 for Zn 3d. A shell may have gaps between its marks, so its centre is a mean and needn't be a level. Weight in a distant band can pull a mark far out, and the centre too.", "Densities of states are of both spins, and are converged to about 5%, except beside narrow peaks and in dips. Those at the Fermi level are averaged over about 0.1 eV, so beside a steep edge they take in its tail.", "These states are calculated without spin–orbit coupling, which would split Au 5d."], "caution": "Some of these results are doubtful; see the notes after them.", "values": {"filled_shells": {"Au 5d": {"electrons_per_atom": 9.8, "centre_eV": -5.23, "lower_mark_eV": -6.9, "upper_mark_eV": -3.7}, "Zn 3d": {"electrons_per_atom": 10.0, "centre_eV": -7.97, "lower_mark_eV": -8.6, "upper_mark_eV": -7.4}}, "states_at_the_fermi_level_per_eV_per_atom": 0.2, "mean_states_per_eV_per_atom_in_ranges_from_the_fermi_level": {"−1.5 to 0 eV": 0.28, "−0.3 to 0 eV": 0.21, "0 to 0.3 eV": 0.22, "0 to 1.5 eV": 0.25}, "shares_at_the_fermi_level_percent": {"Au 5d": 3, "Zn 3d": 1, "the rest": 96}, "states_at_the_fermi_level_per_eV_per_atom_of_its_element": {"Au 5d": 0.036, "Zn 3d": 0.005}}, "structure": {"cell": {"a": 5.15, "c": 25.774}, "sites": [["Mg", "3a", 0, 0, 0], ["Mg", "6c", 0, 0, 0.1451], ["Au", "6c", 0, 0, 0.334], ["Zn", "3b", 0, 0, 0.5], ["Zn", "18h", 0.1646, 0.8354, 0.2465]], "relaxed_in": "r²SCAN", "starting_structure": "a calculated one from the Alexandria database"}, "ground_state": {"method": "r²SCAN", "program": "our DFT code", "energy_above_hull_meV_per_atom": 38, "magnetic_order": "none"}, "notes_on_the_results": {"notes": ["Within 1.5 eV of the Fermi level the density of states, per eV and atom and averaged over about 0.1 eV, is highest (0.34) at −1.05 eV. Within 1.5 eV of the Fermi level it is lowest (0.20) at −0.35 eV.", "The rest of the states lies in shells that aren't named, such as most elements' outer s, or in no orbital, as between the atoms. At the Fermi level it is so large that the named shells are a poor description. Most metals' empty p shells aren't projected on, so their neighbours' counts and shares take in part of that weight."]}, "run_times": {"this_property": ["Our DFT code, r²SCAN single point with density of states (12 atoms, 8×8×8 k-mesh, 15×15×15 k-mesh for the density of states): 32 s on 16 vCPUs (AMD EPYC)."]}}